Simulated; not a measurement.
{"property": "core-level binding energies and their shifts (XPS)", "surface": "bare Si₀.₅Ge₀.₅(100), with buckled dimers (p(2×2))", "species": "SiMe3Cl (chlorotrimethylsilane), after a reaction on the surface. It is split into C3H9Si (bonded to the surface's Ge) and Cl (bonded to the surface's Si). Within the adsorbate 1 Si–Cl bond opened.", "structure_from": "r²SCAN+rVV10 in our DFT code relaxed it, after a search with a learned potential. That search was for the whole adsorbate and met this product on the way, so other products may lie lower, and the barrier to it wasn't calculated. In that functional it lies at -2.00 eV from the clean slab and the free adsorbate.", "series": ["Core levels of the products of the adsorption of trimethylsilyl compounds, Me3SiX, on bare Si₀.₅Ge₀.₅(100), with buckled dimers (p(2×2)), changing the group X", "Core levels of the products of the adsorption of the methylchlorosilanes on bare Si₀.₅Ge₀.₅(100), with buckled dimers (p(2×2)), changing the number of Cl", "Core levels of the products of the adsorption of SiMe3Cl on the bare (100) faces of group IV, changing the crystal", "Core levels of the products of the adsorption of SiMe3Cl on Si₀.₅Ge₀.₅(100), changing how the surface is ended"], "slab": "The slab was cut from the bulk crystal, with 7 atomic layers and an H-capped back. The lowest 2 layers and their H are held. Here its cell has 29 Si, 28 Ge, 25 H, 3 C and Cl in all, on 1.22 nm², which makes 0.82 of the added species per nm². The alloy is one random arrangement, with each layer half Ge and every dimer Si–Ge, whereas Ge gathers at a real face.", "definition": "A binding energy is the energy that takes one electron out of that atom's core shell, with the other electrons relaxed and the nuclei held, as in the main line of an X-ray photoelectron spectrum (XPS). It counts from the clean face's vacuum level, with the substrate's own lines held where they are on the clean face, as spectra are aligned in practice. A measured spectrum counts from the sample's Fermi level, and so lies several eV lower, so it's the distances between the lines here, the substrate's included, that compare with one. A shift is this line less the other, so that a positive one is a higher binding energy. Its initial-state part is the change in the depth of the shell's Kohn–Sham level without a hole, and its final-state part is the rest, which is negative where the hole is better screened. Satellites, multiplets and vibrations are left out.", "method": "Plane-wave PAW DFT in VASP 6.6.1, in r²SCAN, HSE06 and PBEsol, all on that one structure, with a cutoff of 450 eV, real-space projectors, Gaussian smearing of 0.05 eV, a shifted 2×2 mesh, and the Coulomb kernel cut off across the vacuum. The PAW files are Si_GW, Ge_d, H, C and Cl_GW. Each energy is the difference of two self-consistent total energies, with and without the hole (ΔSCF). The hole is spherical and has no spin, and the rest of the core is frozen. The runs have no spin. The electron leaves the slab. Our own classical correction turns the thin slab, with a hole in every cell, into a thick solid with one hole. It treats the hole as a charge in a layered dielectric (after Komsa and Pasquarello, Phys. Rev. Lett. 110, 095505, 2013), whose permittivity is the slab's own answer to a field in r²SCAN. With a hole the bands' fillings are held, with few or no empty bands, so VASP's warnings of too few bands and of their order are expected. The energy is minimised until a step gains under 3 meV, or for at most 16 steps (twice, if those still gain over 30), in PBEsol from the ground state's orbitals, and then in each other functional from the last one's. That aims at the state which grows out of the ground state, though where the hole pulls an empty level down, electrons can drift into it. Ge's 3d shell is in the valence, so a hole in its 3p shell stands in for one in 3d. HSE06 took one point of that mesh, plus r²SCAN's change from there to the whole mesh. Charges are Bader's, from critic2, and count the hole's own. They're only a rough guide to a shift, since a hole makes its atom's basin swell, and the border between two atoms of one element moves easily. So a species' gain of Bader electrons overstates what the hole draws from the slab, most of all where its atom is bonded to the surface. A bond here is a distance within about 0.4 Å of the sum of two covalent radii. For H that is 0.3 Å, so a line's fragment may be named without an H that bridges to the surface.", "scale": "The calculation gives only differences, so each functional is made to match one measured line of each element, which no shift depends on: Si 2p3/2 at 107.1 eV in SiH4 gas (our estimate from the 107.3 eV that Ozaki et al., 2016 give for Si 2p, which we take for the doublet's centre); Cl 2p3/2 at 207.39 eV in HCl gas (as given by Beach, 1985); C 1s at 290.84 eV in CH4 gas (as given by Wang and Chong, 2025); Ge 3d5/2 at 36.85 eV in GeH4 gas (our estimate from the unresolved doublet's 36.9 eV in Perry and Jolly, 1973, on a later calibration).", "known_errors": "Our lab check was on bare and ended faces of Si, Ge, diamond and SiC, small organic molecules on Si and Ge, and bare III–V faces. r²SCAN missed 31 measured shifts between two lines of one element in one sample by 0.12 eV on average, or 25% of their mean size (HSE06 by 0.12 eV and PBEsol by 0.14 eV), and by 0.6 at most, and had the right sign in 24 of the 25 of 0.2 eV or more. It missed 6 distances between lines of unlike elements by 0.17 eV on average, or 0.06% (HSE06 by 0.16 eV and PBEsol by 0.24 eV), and by 0.3 at most. In a change of those from one species or surface to another it missed by 0.23 eV, or 25% of the changes' mean size. That met our own marks. It had no case like this one, with such a species on this sort of substrate, so these values' errors may be larger. On the molecules by which we chose the PAW files, r²SCAN's shifts differed on average from those of all-electron PySCF, whose whole core relaxes, by 0.18 eV for Si (7%; 6 molecules; 0.11 eV in the final-state part alone), 0.09 eV for Cl (3%; 7 molecules; 0.03 eV in the final-state part alone), 0.05 eV for C (1%; 10 molecules; 0.03 eV in the final-state part alone) and 0.04 eV for Ge (1%; 5 molecules; 0.10 eV in the final-state part alone). In tests on a few insulators and semiconductors, a line moved by 0.03 eV on average and 0.16 at most with the holes twice as far apart, at the same coverage (21 holes, in PBEsol); by 0.03 eV on average and 0.10 at most with a thicker slab (9 holes, in PBEsol); by 0.01 eV on average and 0.08 at most with a finer k-mesh (15 holes, in PBEsol); by 0.03 eV on average and 0.13 at most with a cutoff of 600 eV and exact projectors (9 holes, in r²SCAN). Between our thin slabs of one compound, the distance of the substrate's own lines from each other varies by up to about 0.4 eV (0.7 in SrTiO₃). No shift of a surface species from a free molecule was checked against measurements, and such a one also has the error of the face's vacuum level. The lines are for this coverage, and include the field of the species in the other cells. In three PBEsol tests outside metals, a quarter of the coverage moved a line by 0.14 to 0.37 eV, or 14 to 27% of the species' change to the vacuum level. A line also depends on its structure: bonds 0.02 Å shorter moved one molecule's Hf 4f by 0.22 eV.", "substrate": {"about": "Its own lines are of a hole on one atom near the clean slab's middle, which is only 4 Å under its outermost atoms, moved by their initial-state shifts to the mean of that element's atoms there.", "binding_energy_eV": {"Si 2p3/2": {"r²SCAN": 104.21, "HSE06": 104.23, "PBEsol": 104.29}, "Ge 3d5/2": {"r²SCAN": 33.92, "HSE06": 33.94, "PBEsol": 33.93}}, "standard_deviation_of_those_atoms'_levels_in_r²SCAN_eV": {"Si": 0.13, "Ge": 0.08}, "electronic_permittivity_in_the_slab's_middle_in_r²SCAN": 14.0, "change_of_the_vacuum_level_from_the_clean_face's_in_r²SCAN_eV": -0.33}, "lines": [{"line": "Si 2p3/2", "atom": "Si1", "which_is": "Si in C3H9Si, bonded to 3 C, and to Ge of the surface", "atoms_like_it_with_itself": 1, "bond_lengths_ang": {"C": [1.87, 1.87, 1.87], "surface Ge": [2.39]}, "height_over_the_clean_face's_outermost_heavy_atom_ang": 1.8, "binding_energy_eV": {"r²SCAN": 104.78, "HSE06": 104.77, "PBEsol": 104.76}, "shifts": [{"from": "the substrate's own line", "eV": {"r²SCAN": 0.57, "HSE06": 0.54, "PBEsol": 0.47}, "initial-state_part_in_r²SCAN_eV": -0.5, "final-state_part_in_r²SCAN_eV": 1.07}, {"from": "free SiMe3Cl's Si bonded to 3 C and Cl", "eV": {"r²SCAN": -2.14, "HSE06": -2.18, "PBEsol": -2.13}, "initial-state_part_in_r²SCAN_eV": -0.01, "final-state_part_in_r²SCAN_eV": -2.13}], "in_r²SCAN": {"bader_charge_without_and_with_the_hole_e": [2.4, 1.27], "species'_gain_of_bader_electrons_with_the_hole": 0.79, "correction_for_the_hole's_images_already_included_eV": 2.72}}, {"line": "Cl 2p3/2", "atom": "Cl2", "which_is": "Cl, bonded to Si of the surface", "atoms_like_it_with_itself": 1, "bond_lengths_ang": {"surface Si": [2.1]}, "height_over_the_clean_face's_outermost_heavy_atom_ang": 1.5, "binding_energy_eV": {"r²SCAN": 203.91, "HSE06": 203.83, "PBEsol": 203.84}, "shifts": [{"from": "free SiMe3Cl's Cl bonded to Si", "eV": {"r²SCAN": -1.41, "HSE06": -1.47, "PBEsol": -1.48}, "initial-state_part_in_r²SCAN_eV": 0.79, "final-state_part_in_r²SCAN_eV": -2.2}], "in_r²SCAN": {"bader_charge_without_and_with_the_hole_e": [-0.77, -0.04], "species'_gain_of_bader_electrons_with_the_hole": 0.17, "correction_for_the_hole's_images_already_included_eV": 2.56}}, {"line": "C 1s", "atom": "C3", "which_is": "C in C3H9Si, bonded to 3 H and Si", "atoms_like_it_with_itself": 3, "bond_lengths_ang": {"H": [1.09, 1.09, 1.09], "Si": [1.87]}, "height_over_the_clean_face's_outermost_heavy_atom_ang": 2.7, "binding_energy_eV": {"r²SCAN": 288.96, "HSE06": 288.95, "PBEsol": 288.94}, "shifts": [{"from": "free SiMe3Cl's C bonded to 3 H and Si", "eV": {"r²SCAN": -1.18, "HSE06": -1.22, "PBEsol": -1.25}, "initial-state_part_in_r²SCAN_eV": 0.43, "final-state_part_in_r²SCAN_eV": -1.61}], "in_r²SCAN": {"bader_charge_without_and_with_the_hole_e": [-0.72, -1.39], "species'_gain_of_bader_electrons_with_the_hole": 0.36, "range_of_the_like_atoms'_initial-state_shifts_from_this_one_eV": [-0.01, 0.1], "correction_for_the_hole's_images_already_included_eV": 2.92}}, {"line": "Si 2p3/2", "atom": "Si4", "which_is": "surface Si bonded to Si and 2 Ge, and to Cl of the species", "atoms_like_it_with_itself": 1, "bond_lengths_ang": {"Si": [2.37], "Ge": [2.41, 2.45], "species Cl": [2.1]}, "height_over_the_clean_face's_outermost_heavy_atom_ang": -0.5, "binding_energy_eV": {"r²SCAN": 104.99, "HSE06": 105.03, "PBEsol": 105.0}, "shifts": [{"from": "the substrate's own line", "eV": {"r²SCAN": 0.78, "HSE06": 0.8, "PBEsol": 0.71}, "initial-state_part_in_r²SCAN_eV": 0.59, "final-state_part_in_r²SCAN_eV": 0.19}], "in_r²SCAN": {"bader_charge_without_and_with_the_hole_e": [0.73, -0.12], "correction_for_the_hole's_images_already_included_eV": 2.36}}, {"line": "Ge 3d5/2", "atom": "Ge5", "which_is": "surface Ge bonded to Si and 2 Ge, and to Si of the species", "atoms_like_it_with_itself": 1, "bond_lengths_ang": {"Si": [2.45], "Ge": [2.45, 2.47], "species Si": [2.39]}, "height_over_the_clean_face's_outermost_heavy_atom_ang": -0.3, "binding_energy_eV": {"r²SCAN": 33.85, "HSE06": 33.9, "PBEsol": 33.87}, "shifts": [{"from": "the substrate's own line", "eV": {"r²SCAN": -0.07, "HSE06": -0.04, "PBEsol": -0.06}, "initial-state_part_in_r²SCAN_eV": -0.12, "final-state_part_in_r²SCAN_eV": 0.05}], "in_r²SCAN": {"bader_charge_without_and_with_the_hole_e": [-0.27, -0.75], "correction_for_the_hole's_images_already_included_eV": 2.38}}], "agreement_of_the_functionals": {"shifts_whose_sign_they_agree_on": 5, "shifts_whose_sign_they_disagree_on": 0, "other_shifts_within_0.1_eV_of_zero_in_one_or_more": 1, "their_mean_span": "0.07 eV, or 7% of the shifts' mean size"}, "clean_face's_top_atoms'_binding_energies_in_r²SCAN_eV": ["Ge bonded to Si and 2 Ge, 0.0 Å deep: 33.40", "Si bonded to 3 Ge, 0.9 Å deep: 104.36", "Ge bonded to 2 Si and Ge, 0.0 Å deep: 33.38", "Ge bonded to 3 Si, 0.1 Å deep: 33.32", "Si bonded to Si and 2 Ge, 0.9 Å deep: 104.31", "Si bonded to 2 Si and Ge, 0.9 Å deep: 104.28", "Ge bonded to Si and 3 Ge, 1.5 Å deep: 33.81", "Si bonded to Si and 3 Ge, 1.6 Å deep: 104.17"], "structure": {"about": "In Å, with z along the outward normal. The atoms with lines are numbered, and the rest of the species and the slab's nearest atoms follow.", "cell_ang": [[11.067, 0.0, 0.0], [0.0, 11.067, 0.0], [0.0, 0.0, 24.0]], "atoms": ["Si1 0.00 0.00 0.00", "Cl2 -2.95 2.92 -0.38", "C3 0.74 1.51 0.82", "Si4 -2.48 2.35 -2.34", "Ge5 -0.72 0.64 -2.18", "H 1.07 1.27 1.83", "H 1.60 1.88 0.27", "H 0.01 2.32 0.89", "C 1.29 -1.34 -0.23", "H 0.87 -2.20 -0.75", "H 2.15 -0.97 -0.80", "H 1.67 -1.68 0.74", "C -1.48 -0.65 0.93", "H -2.26 0.11 1.01", "H -1.92 -1.52 0.42", "H -1.20 -0.96 1.94", "Si -1.47 4.14 -3.51", "Ge -4.35 1.25 -3.38", "Ge -1.60 -1.28 -3.44", "Ge 1.14 1.50 -3.56", "Si 3.22 7.64 -2.76", "Si 4.07 9.68 -3.53", "Si 1.16 6.78 -3.40", "Si 1.86 3.60 -2.70", "Si -0.26 2.82 -5.04", "Ge -3.01 0.04 -5.02"]}, "run_times": ["the ground state of a slab in VASP, in PBEsol and then r²SCAN, with its answer to a field (86 atoms): 941 s on 16 vCPUs (AMD EPYC).", "the ground state of a slab in VASP, in PBEsol and then r²SCAN and then HSE06 (86 atoms): 1,069 s on 16 vCPUs (AMD EPYC).", "a core hole of a slab in VASP, in PBEsol and then r²SCAN, 5 runs (86 atoms): 382 to 506 s each on 16 vCPUs (AMD EPYC, Intel Xeon).", "a core hole of a slab in VASP, in PBEsol and then r²SCAN and then HSE06, 5 runs (86 atoms): 868 to 1,103 s each on 16 vCPUs (AMD EPYC, Intel Xeon)."]}